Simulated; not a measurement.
{"formula": "Sr3Ca5", "space_group": "R-3m", "property": "plasma frequency and Fermi velocity", "method": {"name": "r²SCAN", "program": "The DFT code and BoltzTraP2 26.3.1", "known_error": "In our tests on 28 metals, its plasma frequencies missed the measured ones by 13% in the median and were mostly too high, most of all in the magnets Fe and FeSn, at 1.7 and 2.6 times the measured."}, "notes": ["BoltzTraP2 interpolated the bands from 1250 irreducible k-points. The sums over the Fermi surface are at 300 K, without spin–orbit coupling. The plasma frequency is Drude's, unscreened. All electrons are taken to have one mean free path λ, which isn't calculated. Correlations that make electrons heavier are left out.", "These are the figures of the magnetic order that is given, and can change much with that order."], "caution": "The crystal's structure or ground state is in some doubt; see the notes after the results.", "structure": {"cell": {"a": 4.083, "c": 79.903}, "sites": [["Sr", "3a", 0, 0, 0], ["Sr", "6c", 0, 0, 0.3784], ["Ca", "3b", 0, 0, 0.5], ["Ca", "6c", 0, 0, 0.1272], ["Ca", "6c", 0, 0, 0.2458]], "relaxed_in": "r²SCAN", "starting_structure": "a calculated one from the Alexandria database"}, "values": {"plasma_frequency_eV": 2.16, "rms_fermi_velocity_1e5_m_per_s": 3.56, "resistivity_times_mean_free_path_1e-16_ohm_m2": 41.9, "lowest_plasma_frequency_eV": 2.01, "highest_plasma_frequency_eV": 2.23, "resistivity_times_mean_free_path_along_best_axis_1e-16_ohm_m2": 38.8, "resistivity_times_mean_free_path_along_worst_axis_1e-16_ohm_m2": 50.1}, "ground_state": {"method": "r²SCAN", "program": "dft", "energy_above_hull_meV_per_atom": 20, "magnetic_order": "ferromagnetic", "kind_of_order_is_decided_in_this_method": false}, "notes_on_the_results": {"notes": ["The plasma frequency is 2.23 eV in the ab plane and 2.01 along c, with a root mean square of 2.16.", "The resistivity times λ is 38.8 × 10⁻¹⁶ Ω m² in the ab plane and 50.1 along c, with a harmonic mean of 41.9.", "The mean plasma frequency is 1.41 eV for the majority spin and 1.64 eV for the minority spin, which add in squares. In these sums the two spins have 0.32 and 0.36 states per eV and atom, with root-mean-square velocities of 3.40 and 3.69 × 10⁵ m/s. With one relaxation time, the current's spin polarisation is 15%, in favour of the minority spin.", "The remaining notes are on the crystal's structure and ground state.", "The magnetic order is undecided, since no order with opposed spins was tried. DFT often gives a metal weak moments that the real one lacks, so this one's may not be real."]}, "run_times": {"this_property": ["r²SCAN single point with band energies, 10 runs (8 atoms, 289 k-points, spin-polarised): from 28 s (bands at 30 k-points) to 2.7 min (bands at 625 k-points) on 16 vCPUs, summing to 14 min.", "BoltzTraP2, band interpolation and Boltzmann transport, 5 runs (8 atoms, 23 bands): from 4 s (30 irreducible k-points) to 22 s (1,250 irreducible k-points) on 4 vCPUs (AMD EPYC), summing to 45 s.", "Together these used 3.8 vCPU-hours."]}}